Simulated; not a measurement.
{"formula": "Ag8GeS6", "space_group": "Pna2_1", "property": "relaxed structure and ground state", "method": {"name": "rVV10", "program": "VASP 6.6.1", "in_general": "The crystal is relaxed with density functional theory in VASP, a plane-wave PAW code, using rVV10, a nonlocal van der Waals functional, with spin. DFT starts from a learned potential's guess (PET-MAD or PET-OMat) where that lies near the starting structure, and from the starting structure too where the guess goes far. A few collinear magnetic orders are tried wherever a moment survives, and the relaxation keeps the starting symmetry unless such an order lowers it. All this is at 0 K, for perfectly ordered crystals, without zero-point energy, spin–orbit coupling or a Hubbard U. VASP gives the energies, forces and stresses, and our own optimiser moves the atoms and the cell, with the stress corrected for the finite cutoff."}, "structure": {"cell": {"a": 15.416, "b": 7.561, "c": 10.732}, "sites": [["Ag", "4a", 0.012, 0.0233, 0], ["Ag", "4a", 0.0593, 0.2395, 0.2201], ["Ag", "4a", 0.0675, 0.579, 0.8989], ["Ag", "4a", 0.0933, 0.6185, 0.5783], ["Ag", "4a", 0.1319, 0.279, 0.7505], ["Ag", "4a", 0.2221, 0.0076, 0.9647], ["Ag", "4a", 0.2327, 0.8828, 0.5704], ["Ag", "4a", 0.2408, 0.6446, 0.7917], ["Ge", "4a", 0.1234, 0.7368, 0.2329], ["S", "4a", 0.0043, 0.7286, 0.1102], ["S", "4a", 0.1144, 0.8373, 0.7523], ["S", "4a", 0.1193, 0.2749, -0.0118], ["S", "4a", 0.1214, 0.4984, 0.3614], ["S", "4a", 0.1281, 0.9801, 0.3577], ["S", "4a", 0.2408, 0.7316, 0.1075]], "relaxed_in": "rVV10", "starting_structure": "a measured one from the Crystallography Open Database", "before_relaxation": {"space_group": "Pna2_1", "cell": {"a": 15.149, "b": 7.476, "c": 10.589}, "sites": [["Ag", "4a", 0.0169, 0.0104, 0], ["Ag", "4a", 0.0622, 0.2257, 0.2348], ["Ag", "4a", 0.0677, 0.5617, 0.9165], ["Ag", "4a", 0.0813, 0.5908, 0.5939], ["Ag", "4a", 0.127, 0.2231, 0.7741], ["Ag", "4a", 0.2237, 0, 0.9797], ["Ag", "4a", 0.2273, 0.8842, 0.5822], ["Ag", "4a", 0.2412, 0.6277, 0.8034], ["Ge", "4a", 0.1243, 0.7285, 0.2495], ["S", "4a", 0.0046, 0.73, 0.1295], ["S", "4a", 0.1136, 0.8131, 0.763], ["S", "4a", 0.1224, 0.2668, 0.009], ["S", "4a", 0.1225, 0.49, 0.3725], ["S", "4a", 0.1274, 0.9684, 0.3741], ["S", "4a", 0.2418, 0.7335, 0.1275]]}}, "values": {"volume_Å3_per_atom": 20.85, "density_g_per_cm3": 5.99, "formation_energy_eV_per_atom": -0.149, "band_gap_eV": 0.44, "least_direct_gap_eV": 0.44, "magnetic_order": "none"}, "measured": ["Measured at an unlisted temperature: a = 15.149 Å, b = 7.476 Å and c = 10.589 Å (Eulenberger, Monatshefte für Chemie - Chemical Monthly, 1977; COD 9009692). The relaxed volume is 4.3% larger. In the measured cell, the relaxed fractional coordinates put the farthest atom 0.43 Å from its measured place. One Ag atom's 3 nearest Ag in the measured crystal lie at a mean of 3.10 Å, and in the relaxed one the same atoms lie at a mean of 3.02 Å. Either the calculation or the measurement may be at fault, since published coordinates are often much less sure than the cell."], "notes_on_the_results": {"notes": ["Relaxed Ag₈GeS₆: space group Pna2_1, 60 atoms in the primitive cell, 20.85 Å³ per atom, 5.99 g/cm³", "Neighbours: Ag1 has 5 S (3 at 2.52 to 2.64 and 2 at 3.40 to 3.50 Å) and 3 Ag (1 at 2.96, 1 at 3.26 and 1 at 3.27 Å). Ag2 has 4 S (1 at 2.65, 2 at 2.67 and 1 at 2.76 Å) and 4 Ag at 2.96 to 3.26 Å. Ag3 and Ag7 have 4 S at 2.58 to 3.00 Å and 3 Ag at 2.94 to 3.13 Å [AgS₄, with angles of 81 to 144°]. Ag4 has 3 S (1 at 2.52, 1 at 2.54 and 1 at 3.04 Å, the nearest two 153° apart) and 6 Ag at 2.94 to 3.27 Å [1 more S at 3.51 Å]. Ag5 has 4 S (3 at 2.52 to 2.58 and 1 at 3.35 Å) and 3 Ag (1 at 2.94, 1 at 3.22 and 1 at 3.26 Å) [AgS₄, all to one side, with angles of 85 to 132°]. Ag6 has 4 S (3 at 2.58 to 2.66 and 1 at 3.10 Å) and 5 Ag at 3.13 to 3.38 Å. Ag8 has 2 S at 2.47 and 2.48 Å (172° apart) and 6 Ag at 2.95 to 3.33 Å. Ge has 4 S (2 at 2.26, 1 at 2.27 and 1 at 2.28 Å) [GeS₄ tetrahedron, angles 107 to 113°]. S1 and S4 have 1 Ge at 2.26 to 2.27 Å and 4 Ag (3 at 2.53 to 2.72 and 1 at 3.00 to 3.04 Å). S2 has 9 Ag (5 at 2.47 to 2.76 and 4 at 3.10 to 3.50 Å). S3 has 6 Ag at 2.52 to 2.67 Å. S5 has 1 Ge at 2.28 Å and 4 Ag at 2.48 to 2.89 Å. S6 has 1 Ge at 2.26 Å and 3 Ag (1 at 2.52, 1 at 2.61 and 1 at 2.70 Å). The shortest Ag–Ge distance is 3.73 Å.", "DFT ends in this structure both from the starting structure and from a learned potential's guess.", "Formation energy: −0.149 eV per atom, from fcc Ag (space group Fm-3m), Ge (space group Fd-3m) and orthorhombic S₈ (space group Fddd).", "Magnetism: no moments survive from a start with parallel spins.", "Band gap (rVV10): 0.44 eV, direct, at Γ."]}, "run_times": {"this_calculation": ["The learned potential PET-MAD, first guess at the structure, which DFT may not use (60 atoms): 21 s on 4 vCPUs (AMD EPYC).", "VASP, rVV10 single point, 5 runs (60 atoms): from 14 min (4 k-points, spin-polarised, light settings) to 38 min (32 k-points) on 32 vCPUs, summing to 2.2 h.", "The learned potential PET-OMat, finite-difference Hessian to precondition DFT's relaxation, 2 runs (60 atoms): 24 to 25 s each on 4 vCPUs (AMD EPYC).", "VASP, rVV10 relaxation, 2 runs (60 atoms): 70 min (12 k-points, 6 steps) and 2.1 h (4 k-points, 9 steps) on 32 vCPUs (AMD EPYC).", "VASP, rVV10 single point with band energies (60 atoms, 16 k-points, bands at 46 k-points): 68 min on 32 vCPUs (AMD EPYC).", "Together these used 213 vCPU-hours."]}}